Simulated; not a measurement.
{"material": "ZrCu₅ on AlN(0001)", "family": "contacts to nitride semiconductors", "design": {"semiconductor": "AlN", "face": "(0001)", "contact": "ZrCu5"}, "name": "ZrCu₅ on AlN(0001)", "semiconductor": "AlN", "semiconductor_face": "(0001)", "contact": "ZrCu5", "contact_structure": "relaxed from COD 1524372", "contact_space_group": "F-43m", "spin": "none, so any magnetic order is left out", "terminating_element": null, "segregated_element": null, "method": "Periodic cells of alternating semiconductor and contact, each with two interfaces and its own orientation of the contact, which takes the strain. The learned potential PET-MAD chose each cell's endings and arrangement. Our DFT code then relaxed all but the semiconductor's middle in r²SCAN (PAW, 480 eV). A barrier joins r²SCAN's Fermi level to the bulk's HSE06 band edges through the electrostatic potential in that middle, with spin–orbit coupling in the valence edge. It is the named face's, and the interface energy is the mean of that face's and the opposite one's. The interface energy is against the bulk semiconductor and the strained contact, whose strain energy is the learned potential's, at the chemical potentials given, which are in the middle of any range that is left free, and against the pure element for any added atoms. That with no reservoir has each cell at the potentials that favour it least, of those that the two crystals allow. A relaxation has settled once its forces are under 0.12 eV/Å and the next step promises under 0.03 eV, or once they are under 0.35 eV/Å and two steps have gained under 0.03 eV.", "check_against_measurements": {"summary": "This method failed its comparison with measurements on such contacts. Against published electron barriers of 13 contacts on GaN and AlN, it was 1.16 eV off (root mean square), though studies of n-type and p-type layers differ by more than that among themselves. Within one study, the difference between two contacts was 1.00 eV off, which is worse than the 0.42 eV of predicting none. AlGaN₂, BN, most compounds and interface energies are unchecked. That comparison came before the search was made to favour stoichiometric faces, and a rerun of most of its cases was still worse than predicting none. The calculated gaps of GaN and AlN are 3.15 and 5.61 eV, against a measured 3.43 (Liu et al., MRS Proceedings) and 6.02 (Physical Review B 82, 075208, 2010). So these values are this method's, and aren't known to be a real contact's.", "properties": {}}, "notes": ["on this polar face the barrier is rough, as the potential's slope in the semiconductor's middle is followed in a straight line to the face", "every interface is clean and at 0 K; the search lets the outer 3 to 4 Å of each crystal mix, which for a reactive metal can take up most or all of the contact, as that may be only 11 Å thick", "the search is short and can miss the lowest arrangement, and the barriers have no image lowering or band bending", "the k-mesh is shifted to leave out the zone's centre, so states at a band's very edge aren't sampled; a negative barrier means that the Fermi level lies in the band, and its size is rough", "VASP supplied the band edges' small steps from the k-mesh to the true extrema, and the spin–orbit shift", "in choosing the cells, any more or less N than a stoichiometric face has was priced at whichever end of the semiconductor's range of chemical potentials favours it least", "the search could add or remove outer atoms, so the element that meets the contact needn't be the one that usually ends this face"], "electron_barrier_eV": 3.12, "hole_barrier_eV": 2.49, "hse06_band_gap_eV": 5.61, "interface_energy_J_per_m2": 1.73, "interface_energy_with_no_reservoir_J_per_m2": 1.85, "values_are": "means over the cells", "cells_without_a_result": 0, "barrier_standard_error_eV": 0.19, "barrier_standard_error_is": "from the 0.27 eV by which such a contact's cells usually scatter", "chemical_potentials_against_the_elements_eV": {"Al": -1.63, "N": -1.63, "Zr": -0.41, "Cu": -0.08}, "cells": [{"contact_face": "(111)", "contact_strains_percent": [-1.7, -1.7], "area_angstrom2": 58.5, "formula": "Al63Cu50N63Zr12", "electron_barrier_eV": 3.1, "hole_barrier_eV": 2.51, "interface_energy_J_per_m2": 1.72, "rough_electron_barrier_at_the_opposite_face_eV": 2.04, "k_mesh": [4, 4, 1], "largest_force_eV_per_angstrom": 0.103, "relaxation_settled": true, "thickest_mixed_layer_angstrom": 0.0, "contact_atoms": 62, "contact_atoms_over_3.6_angstrom_from_the_semiconductors": 45, "structure_from_the_learned_potential": {"lattice_angstrom": [[-1.553, 8.069, 0.0], [-6.212, -5.38, 0.0], [0.465, 0.915, 37.107]], "species": ["Cu", "Cu", "Cu", "Cu", "Cu", "Cu", "Cu", "Cu", "Cu", "Cu", "Cu", "Cu", "Cu", "Cu", "Zr", "Zr", "Zr", "N", "N", "N", "N", "N", "N", "N", "Al", "Al", "Al", "Al", "Al", "Al", "Al", "N", "N", "N", "N", "N", "N", "N", "Al", "Al", "Al", "Al", "Al", "Al", "Al", "N", "N", "N", "N", "N", "N", "N", "Al", "Al", "Al", "Al", "Al", "Al", "Al", "N", "N", "N", "N", "N", "N", "N", "Al", "Al", "Al", "Al", "Al", "Al", "Al", "N", "N", "N", "N", "N", "N", "N", "Al", "Al", "Al", "Al", "Al", "Al", "Al", "N", "N", "N", "N", "N", "N", "N", "Al", "Al", "Al", "Al", "Al", "Al", "Al", "N", "N", "N", "N", "N", "N", "N", "Al", "Al", "Al", "Al", "Al", "Al", "Al", "N", "N", "N", "N", "N", "N", "N", "Al", "Al", "Al", "Al", "Al", "Al", "Al", "N", "N", "N", "N", "N", "N", "N", "Al", "Al", "Al", "Al", "Al", "Al", "Al", "Cu", "Cu", "Cu", "Cu", "Cu", "Cu", "Zr", "Zr", "Zr", "Cu", "Cu", "Cu", "Cu", "Cu", "Cu", "Cu", "Cu", "Cu", "Cu", "Cu", "Cu", "Cu", "Cu", "Cu", "Zr", "Zr", "Zr", "Cu", "Cu", "Cu", "Cu", "Cu", "Cu", "Cu", "Cu", "Cu", "Cu", "Cu", "Cu", "Cu", "Cu", "Cu", "Zr", "Zr", "Zr"], "cartesian_positions_angstrom": [[-1.836, 1.363, -14.484], [-3.342, 3.091, -14.472], [-4.086, 0.923, -14.47], [-1.834, 7.608, -14.284], [-6.445, 0.484, -14.286], [-2.546, 5.35, -14.271], [-5.707, -3.559, -14.246], [-4.861, -1.336, -14.242], [-4.912, 4.889, -14.237], [-2.577, -1.004, -13.21], [-0.928, 3.638, -13.211], [-5.775, 2.743, -13.204], [-1.523, 6.29, -12.232], [-4.657, -2.695, -12.186], [-1.171, 1.029, -11.994], [-4.725, 0.5, -11.99], [-3.398, 3.842, -11.985], [-4.611, 2.689, -10.362], [-3.132, 0.036, -10.364], [-1.574, 2.646, -10.361], [-0.1, 0.049, -10.317], [-6.117, 0.057, -10.317], [-3.101, 5.263, -10.315], [-4.659, -2.693, -10.197], [-6.249, 1.871, -9.738], [-1.604, -0.974, -9.737], [-1.463, 4.474, -9.734], [-3.104, 1.79, -9.619], [-6.192, -3.542, -9.594], [-4.71, 4.472, -9.594], [-4.628, -0.941, -9.593], [-1.568, -0.917, -7.837], [-6.22, 1.815, -7.838], [-1.528, 4.478, -7.835], [-3.106, 1.791, -7.76], [-6.221, -3.579, -7.747], [-4.647, -0.893, -7.746], [-4.661, 4.469, -7.747], [-6.212, 0.019, -7.184], [-3.09, 5.369, -7.185], [-0.016, -0.011, -7.186], [-3.09, -0.008, -7.15], [-1.556, 2.706, -7.15], [-4.672, 2.678, -7.151], [-4.659, -2.691, -7.129], [-4.659, -2.691, -5.264], [-6.214, 0.006, -5.298], [-3.098, -0.002, -5.277], [-4.664, 2.682, -5.278], [-0.005, -0.007, -5.299], [-1.556, 2.696, -5.277], [-3.099, 5.377, -5.298], [-6.216, -3.591, -4.67], [-1.55, 4.487, -4.668], [-4.661, -0.892, -4.67], [-6.218, 1.793, -4.668], [-1.55, -0.903, -4.668], [-3.106, 1.792, -4.666], [-4.654, 4.481, -4.67], [-6.212, -3.586, -2.781], [-1.553, 4.483, -2.781], [-4.659, -0.897, -2.781], [-6.212, 1.793, -2.781], [-1.553, -0.897, -2.781], [-3.106, 1.793, -2.781], [-4.659, 4.483, -2.781], [-4.659, -2.69, -2.193], [-6.212, 0.0, -2.193], [-3.106, 0.0, -2.193], [-4.659, 2.69, -2.193], [0.0, 0.0, -2.193], [-1.553, 2.69, -2.193], [-3.106, 5.38, -2.193], [-4.659, -2.69, -0.294], [-6.212, 0.0, -0.294], [-3.106, 0.0, -0.294], [-4.659, 2.69, -0.294], [0.0, 0.0, -0.294], [-1.553, 2.69, -0.294], [-3.106, 5.38, -0.294], [-6.212, -3.586, 0.294], [-1.553, 4.483, 0.294], [-4.659, -0.897, 0.294], [-6.212, 1.793, 0.294], [-1.553, -0.897, 0.294], [-3.106, 1.793, 0.294], [-4.659, 4.483, 0.294], [-6.212, -3.586, 2.193], [-1.553, 4.483, 2.193], [-4.659, -0.897, 2.193], [-6.212, 1.793, 2.193], [-1.553, -0.897, 2.193], [-3.106, 1.793, 2.193], [-4.659, 4.483, 2.193], [-4.659, -2.69, 2.781], [-6.212, 0.0, 2.781], [-3.106, 0.0, 2.781], [-4.659, 2.69, 2.781], [0.0, 0.0, 2.781], [-1.553, 2.69, 2.781], [-3.106, 5.38, 2.781], [-4.654, -2.691, 4.691], [-6.214, -0.001, 4.686], [-3.104, -0.001, 4.685], [-4.659, 2.692, 4.685], [-0.003, -0.003, 4.691], [-1.554, 2.694, 4.691], [-3.106, 5.38, 4.685], [-6.212, -3.586, 5.256], [-1.556, 4.49, 5.27], [-4.659, -0.893, 5.261], [-6.209, 1.792, 5.26], [-1.558, -0.902, 5.269], [-3.109, 1.792, 5.261], [-4.652, 4.482, 5.269], [-6.212, -3.586, 7.169], [-4.659, -0.89, 7.169], [-6.206, 1.792, 7.168], [-3.11, 1.791, 7.169], [-1.559, -0.908, 7.188], [-4.645, 4.484, 7.19], [-1.56, 4.495, 7.19], [-4.652, -2.682, 7.715], [-1.551, 8.061, 7.714], [-1.561, 2.694, 7.717], [-6.209, 0.003, 7.751], [-4.659, 2.687, 7.751], [-3.108, 0.004, 7.751], [-3.106, 5.382, 7.79], [-4.658, -2.684, 9.627], [-7.762, 2.687, 9.625], [-1.557, 2.687, 9.63], [-6.208, 0.0, 9.672], [-4.663, 2.683, 9.672], [-3.109, 0.005, 9.672], [-3.109, 5.38, 9.781], [-6.21, -3.587, 10.12], [-4.661, -0.902, 10.276], [-6.221, 1.798, 10.279], [-3.1, 1.795, 10.281], [-1.536, 4.453, 10.308], [-4.697, 4.479, 10.307], [-1.537, -0.863, 10.311], [-2.092, 0.075, 12.587], [-7.286, 1.824, 12.591], [-5.27, 3.582, 12.591], [-4.182, -1.791, 12.601], [-6.714, -0.923, 12.599], [-2.605, 2.705, 12.599], [-3.136, 5.394, 13.092], [-4.692, 0.911, 13.285], [-6.247, -3.567, 13.389], [-3.914, 3.163, 14.748], [-3.128, -0.889, 14.75], [-7.03, 0.459, 14.75], [-0.816, -0.458, 14.761], [-3.889, -3.118, 14.765], [-1.604, 3.62, 14.766], [-6.248, 2.695, 14.787], [-5.457, -1.327, 14.792], [-2.371, 1.366, 14.788], [-3.14, 5.396, 16.189], [-4.693, 0.911, 16.226], [-6.245, -3.572, 16.27], [-6.771, -0.878, 16.747], [-2.104, 0.012, 16.744], [-5.198, 3.603, 16.745], [-4.167, -1.778, 17.263], [-7.282, 1.805, 17.262], [-2.622, 2.711, 17.26], [-1.841, -1.338, 18.741], [-4.948, 2.245, 18.756], [-6.5, -2.236, 18.756], [-4.166, 4.506, 18.757], [-5.72, 0.02, 18.739], [-1.061, 0.92, 18.757], [-1.856, 4.95, 18.758], [-3.407, 0.468, 18.755], [-4.957, -4.019, 18.74], [-4.176, -1.776, 20.211], [-7.282, 1.81, 20.215], [-2.623, 2.707, 20.19], [-3.152, 5.437, 20.737], [-4.719, 0.884, 20.734], [-6.202, -3.578, 20.732], [-6.746, -0.864, 21.202], [-2.1, -0.006, 21.203], [-5.229, 3.611, 21.205]]}, "structure_relaxed_in_r2scan": {"lattice_angstrom": [[-1.553, 8.069, 0.0], [-6.212, -5.38, 0.0], [0.461, 0.912, 37.136]], "species": ["Cu", "Cu", "Cu", "Cu", "Cu", "Cu", "Cu", "Cu", "Cu", "Cu", "Cu", "Cu", "Cu", "Cu", "Zr", "Zr", "Zr", "N", "N", "N", "N", "N", "N", "N", "Al", "Al", "Al", "Al", "Al", "Al", "Al", "N", "N", "N", "N", "N", "N", "N", "Al", "Al", "Al", "Al", "Al", "Al", "Al", "N", "N", "N", "N", "N", "N", "N", "Al", "Al", "Al", "Al", "Al", "Al", "Al", "N", "N", "N", "N", "N", "N", "N", "Al", "Al", "Al", "Al", "Al", "Al", "Al", "N", "N", "N", "N", "N", "N", "N", "Al", "Al", "Al", "Al", "Al", "Al", "Al", "N", "N", "N", "N", "N", "N", "N", "Al", "Al", "Al", "Al", "Al", "Al", "Al", "N", "N", "N", "N", "N", "N", "N", "Al", "Al", "Al", "Al", "Al", "Al", "Al", "N", "N", "N", "N", "N", "N", "N", "Al", "Al", "Al", "Al", "Al", "Al", "Al", "N", "N", "N", "N", "N", "N", "N", "Al", "Al", "Al", "Al", "Al", "Al", "Al", "Cu", "Cu", "Cu", "Cu", "Cu", "Cu", "Zr", "Zr", "Zr", "Cu", "Cu", "Cu", "Cu", "Cu", "Cu", "Cu", "Cu", "Cu", "Cu", "Cu", "Cu", "Cu", "Cu", "Cu", "Zr", "Zr", "Zr", "Cu", "Cu", "Cu", "Cu", "Cu", "Cu", "Cu", "Cu", "Cu", "Cu", "Cu", "Cu", "Cu", "Cu", "Cu", "Zr", "Zr", "Zr"], "cartesian_positions_angstrom": [[-1.849, 1.348, -14.466], [-3.338, 3.074, -14.459], [-4.091, 0.92, -14.456], [-1.852, 7.601, -14.337], [-6.444, 0.478, -14.339], [-2.549, 5.33, -14.342], [-5.721, -3.555, -14.239], [-4.848, -1.348, -14.235], [-4.928, 4.863, -14.229], [-2.547, -1.053, -13.162], [-0.923, 3.68, -13.164], [-5.835, 2.718, -13.163], [-1.548, 6.254, -12.358], [-4.66, -2.697, -12.15], [-0.986, 1.003, -12.048], [-4.844, 0.34, -12.043], [-3.498, 4.004, -12.038], [-4.614, 2.724, -10.353], [-3.156, 0.02, -10.362], [-1.548, 2.636, -10.365], [-0.081, 0.057, -10.248], [-6.124, 0.043, -10.249], [-3.114, 5.28, -10.249], [-4.657, -2.69, -10.13], [-6.233, 1.87, -9.74], [-1.608, -0.954, -9.741], [-1.477, 4.462, -9.741], [-3.105, 1.792, -9.681], [-6.197, -3.541, -9.575], [-4.705, 4.476, -9.568], [-4.628, -0.933, -9.571], [-1.573, -0.912, -7.81], [-6.214, 1.817, -7.809], [-1.531, 4.472, -7.81], [-3.105, 1.792, -7.779], [-6.223, -3.577, -7.71], [-4.645, -0.89, -7.708], [-4.661, 4.469, -7.706], [-6.215, 0.019, -7.194], [-3.088, 5.372, -7.193], [-0.016, -0.011, -7.194], [-3.089, 0.004, -7.159], [-1.564, 2.702, -7.16], [-4.663, 2.673, -7.16], [-4.659, -2.69, -7.13], [-4.659, -2.69, -5.249], [-6.215, 0.007, -5.287], [-3.097, 0.002, -5.268], [-4.662, 2.68, -5.268], [-0.004, -0.006, -5.288], [-1.559, 2.696, -5.268], [-3.098, 5.379, -5.286], [-6.217, -3.59, -4.68], [-1.55, 4.488, -4.677], [-4.66, -0.891, -4.68], [-6.218, 1.793, -4.677], [-1.55, -0.902, -4.677], [-3.106, 1.793, -4.671], [-4.653, 4.481, -4.68], [-6.212, -3.586, -2.781], [-1.553, 4.483, -2.781], [-4.659, -0.897, -2.781], [-6.212, 1.793, -2.781], [-1.553, -0.897, -2.781], [-3.106, 1.793, -2.781], [-4.659, 4.483, -2.781], [-4.659, -2.69, -2.193], [-6.212, 0.0, -2.193], [-3.106, 0.0, -2.193], [-4.659, 2.69, -2.193], [0.0, 0.0, -2.193], [-1.553, 2.69, -2.193], [-3.106, 5.38, -2.193], [-4.659, -2.69, -0.294], [-6.212, 0.0, -0.294], [-3.106, 0.0, -0.294], [-4.659, 2.69, -0.294], [0.0, 0.0, -0.294], [-1.553, 2.69, -0.294], [-3.106, 5.38, -0.294], [-6.212, -3.586, 0.294], [-1.553, 4.483, 0.294], [-4.659, -0.897, 0.294], [-6.212, 1.793, 0.294], [-1.553, -0.897, 0.294], [-3.106, 1.793, 0.294], [-4.659, 4.483, 0.294], [-6.212, -3.586, 2.193], [-1.553, 4.483, 2.193], [-4.659, -0.897, 2.193], [-6.212, 1.793, 2.193], [-1.553, -0.897, 2.193], [-3.106, 1.793, 2.193], [-4.659, 4.483, 2.193], [-4.659, -2.69, 2.781], [-6.212, 0.0, 2.781], [-3.106, 0.0, 2.781], [-4.659, 2.69, 2.781], [0.0, 0.0, 2.781], [-1.553, 2.69, 2.781], [-3.106, 5.38, 2.781], [-4.656, -2.689, 4.679], [-6.213, -0.001, 4.676], [-3.103, 0.0, 4.676], [-4.658, 2.692, 4.676], [0.0, -0.001, 4.678], [-1.553, 2.692, 4.678], [-3.105, 5.379, 4.676], [-6.211, -3.586, 5.268], [-1.554, 4.486, 5.278], [-4.658, -0.893, 5.271], [-6.208, 1.792, 5.271], [-1.553, -0.9, 5.275], [-3.107, 1.794, 5.272], [-4.654, 4.483, 5.276], [-6.211, -3.585, 7.162], [-4.657, -0.891, 7.164], [-6.207, 1.792, 7.166], [-3.107, 1.794, 7.167], [-1.553, -0.905, 7.174], [-4.65, 4.485, 7.176], [-1.556, 4.49, 7.179], [-4.655, -2.685, 7.748], [-1.55, 8.066, 7.748], [-1.554, 2.691, 7.756], [-6.209, 0.001, 7.77], [-4.658, 2.69, 7.771], [-3.102, 0.002, 7.765], [-3.106, 5.38, 7.798], [-4.66, -2.682, 9.636], [-7.759, 2.692, 9.637], [-1.549, 2.685, 9.648], [-6.205, 0.003, 9.672], [-4.658, 2.688, 9.674], [-3.101, 0.004, 9.663], [-3.107, 5.381, 9.731], [-6.2, -3.588, 10.238], [-4.655, -0.898, 10.29], [-6.218, 1.802, 10.303], [-3.096, 1.791, 10.3], [-1.548, 4.462, 10.319], [-4.686, 4.493, 10.32], [-1.532, -0.878, 10.312], [-2.141, 0.052, 12.594], [-7.313, 1.831, 12.592], [-5.273, 3.585, 12.595], [-4.208, -1.797, 12.599], [-6.777, -0.914, 12.615], [-2.647, 2.683, 12.622], [-3.162, 5.391, 13.171], [-4.743, 0.901, 13.303], [-6.282, -3.574, 13.391], [-3.939, 3.151, 14.751], [-3.16, -0.902, 14.78], [-7.058, 0.462, 14.785], [-0.841, -0.458, 14.763], [-3.921, -3.126, 14.786], [-1.629, 3.612, 14.794], [-6.276, 2.689, 14.798], [-5.483, -1.337, 14.777], [-2.405, 1.359, 14.808], [-3.161, 5.388, 16.246], [-4.709, 0.897, 16.268], [-6.269, -3.583, 16.288], [-6.774, -0.894, 16.752], [-2.109, 0.002, 16.756], [-5.205, 3.58, 16.75], [-4.174, -1.801, 17.268], [-7.287, 1.792, 17.274], [-2.632, 2.697, 17.287], [-1.846, -1.36, 18.758], [-4.958, 2.232, 18.79], [-6.508, -2.252, 18.778], [-4.175, 4.487, 18.774], [-5.724, 0.008, 18.757], [-1.072, 0.903, 18.795], [-1.856, 4.934, 18.789], [-3.413, 0.448, 18.773], [-4.967, -4.035, 18.755], [-4.186, -1.791, 20.244], [-7.291, 1.797, 20.253], [-2.63, 2.687, 20.214], [-3.18, 5.413, 20.766], [-4.717, 0.858, 20.768], [-6.208, -3.581, 20.766], [-6.748, -0.889, 21.204], [-2.12, -0.024, 21.208], [-5.226, 3.6, 21.212]]}}, {"contact_face": "(111)", "contact_strains_percent": [-3.5, -3.5], "area_angstrom2": 75.2, "formula": "Al81Cu67N81Zr16", "electron_barrier_eV": 3.13, "hole_barrier_eV": 2.47, "interface_energy_J_per_m2": 1.74, "rough_electron_barrier_at_the_opposite_face_eV": 2.02, "k_mesh": [4, 4, 1], "largest_force_eV_per_angstrom": 0.083, "relaxation_settled": true, "thickest_mixed_layer_angstrom": 0.0, "contact_atoms": 83, "contact_atoms_over_3.6_angstrom_from_the_semiconductors": 60, "structure_from_the_learned_potential": {"lattice_angstrom": [[9.318, 0.0, 0.0], [-4.659, 8.069, 0.0], [-1.497, -1.587, 37.345]], "species": ["Cu", "Cu", "Cu", "Cu", "Cu", "Cu", "Cu", "Cu", "Cu", "Cu", "Cu", "Cu", "Cu", "Cu", "Cu", "Cu", "Cu", "Cu", "Zr", "Zr", "Zr", "Zr", "Cu", "N", "N", "N", "N", "N", "N", "N", "N", "N", "Al", "Al", "Al", "Al", "Al", "Al", "Al", "Al", "Al", "N", "N", "N", "N", "N", "N", "N", "N", "N", "Al", "Al", "Al", "Al", "Al", "Al", "Al", "Al", "Al", "N", "N", "N", "N", "N", "N", "N", "N", "N", "Al", "Al", "Al", "Al", "Al", "Al", "Al", "Al", "Al", "N", "N", "N", "N", "N", "N", "N", "N", "N", "Al", "Al", "Al", "Al", "Al", "Al", "Al", "Al", "Al", "N", "N", "N", "N", "N", "N", "N", "N", "N", "Al", "Al", "Al", "Al", "Al", "Al", "Al", "Al", "Al", "N", "N", "N", "N", "N", "N", "N", "N", "N", "Al", "Al", "Al", "Al", "Al", "Al", "Al", "Al", "Al", "N", "N", "N", "N", "N", "N", "N", "N", "N", "Al", "Al", "Al", "Al", "Al", "Al", "Al", "Al", "Al", "N", "N", "N", "N", "N", "N", "N", "N", "N", "Al", "Al", "Al", "Al", "Al", "Al", "Al", "Al", "Al", "N", "N", "N", "N", "N", "N", "N", "N", "N", "Al", "Al", "Al", "Al", "Al", "Al", "Al", "Al", "Al", "Cu", "Cu", "Cu", "Cu", "Cu", "Cu", "Cu", "Cu", "Zr", "Zr", "Zr", "Zr", "Cu", "Cu", "Cu", "Cu", "Cu", "Cu", "Cu", "Cu", "Cu", "Cu", "Cu", "Cu", "Cu", "Cu", "Cu", "Cu", "Cu", "Cu", "Cu", "Cu", "Zr", "Zr", "Zr", "Zr", "Cu", "Cu", "Cu", "Cu", "Cu", "Cu", "Cu", "Cu", "Cu", "Cu", "Cu", "Cu", "Cu", "Cu", "Cu", "Cu", "Cu", "Cu", "Cu", "Cu", "Zr", "Zr", "Zr", "Zr"], "cartesian_positions_angstrom": [[8.527, 0.53, -14.778], [3.867, 0.578, -14.766], [6.198, 4.658, -14.422], [-1.942, 6.701, -14.434], [4.998, 2.638, -14.397], [7.354, 2.606, -14.38], [2.668, 2.61, -14.417], [0.343, 2.603, -14.354], [1.5, 4.64, -14.224], [0.351, 6.71, -14.263], [2.724, 6.696, -14.199], [5.039, 6.667, -14.156], [1.533, 0.596, -13.41], [6.143, 0.681, -13.361], [3.774, 4.491, -13.251], [-0.786, 4.611, -13.243], [-2.638, 6.119, -12.279], [1.546, 2.877, -12.239], [8.438, 1.056, -12.166], [3.856, 1.028, -12.158], [6.16, 3.445, -12.028], [1.468, 6.256, -11.859], [4.245, 6.378, -11.881], [7.727, 2.619, -10.431], [4.684, 2.633, -10.41], [6.228, 5.304, -10.399], [0.083, 5.428, -10.301], [9.258, 0.048, -10.299], [3.049, 5.446, -10.298], [1.535, 7.947, -10.26], [3.144, 0.071, -10.28], [1.557, 2.71, -10.237], [-3.104, 7.202, -9.796], [-1.471, 4.484, -9.766], [4.601, 4.485, -9.739], [6.203, 1.681, -9.681], [0.029, 1.837, -9.613], [1.561, 4.454, -9.613], [-0.054, 7.178, -9.58], [3.078, 1.845, -9.588], [3.116, 7.195, -9.568], [-1.538, 4.467, -7.863], [-3.109, 7.173, -7.867], [4.651, 4.473, -7.852], [6.209, 1.775, -7.806], [-0.002, 1.803, -7.762], [1.559, 4.484, -7.748], [3.108, 1.807, -7.743], [-0.017, 7.171, -7.73], [3.112, 7.175, -7.722], [-3.1, 5.378, -7.237], [7.753, 2.693, -7.176], [4.671, 2.696, -7.166], [-4.641, 8.066, -7.163], [-0.009, 5.368, -7.159], [-1.577, 8.066, -7.161], [3.117, 5.371, -7.152], [1.546, 8.064, -7.136], [1.551, 2.699, -7.13], [0.009, -0.001, -5.284], [-1.558, 2.692, -5.294], [-3.104, 5.378, -5.33], [3.096, -0.002, -5.282], [1.551, 2.689, -5.264], [-0.007, 5.373, -5.282], [6.21, 0.001, -5.267], [4.665, 2.693, -5.288], [3.114, 5.374, -5.277], [3.11, 7.172, -4.671], [6.212, 1.794, -4.666], [4.668, 4.484, -4.673], [-3.106, 7.164, -4.672], [-0.004, 1.792, -4.669], [-1.56, 4.483, -4.675], [-0.007, 7.17, -4.671], [3.108, 1.792, -4.669], [1.553, 4.484, -4.666], [3.106, 7.173, -2.781], [6.212, 1.793, -2.781], [4.659, 4.483, -2.781], [-3.106, 7.173, -2.781], [0.0, 1.793, -2.781], [-1.553, 4.483, -2.781], [0.0, 7.173, -2.781], [3.106, 1.793, -2.781], [1.553, 4.483, -2.781], [0.0, 0.0, -2.193], [-1.553, 2.69, -2.193], [-3.106, 5.38, -2.193], [3.106, 0.0, -2.193], [1.553, 2.69, -2.193], [0.0, 5.38, -2.193], [6.212, 0.0, -2.193], [4.659, 2.69, -2.193], [3.106, 5.38, -2.193], [0.0, 0.0, -0.294], [-1.553, 2.69, -0.294], [-3.106, 5.38, -0.294], [3.106, 0.0, -0.294], [1.553, 2.69, -0.294], [0.0, 5.38, -0.294], [6.212, 0.0, -0.294], [4.659, 2.69, -0.294], [3.106, 5.38, -0.294], [3.106, 7.173, 0.294], [6.212, 1.793, 0.294], [4.659, 4.483, 0.294], [-3.106, 7.173, 0.294], [0.0, 1.793, 0.294], [-1.553, 4.483, 0.294], [0.0, 7.173, 0.294], [3.106, 1.793, 0.294], [1.553, 4.483, 0.294], [3.106, 7.173, 2.193], [6.212, 1.793, 2.193], [4.659, 4.483, 2.193], [-3.106, 7.173, 2.193], [0.0, 1.793, 2.193], [-1.553, 4.483, 2.193], [0.0, 7.173, 2.193], [3.106, 1.793, 2.193], [1.553, 4.483, 2.193], [0.0, 0.0, 2.781], [-1.553, 2.69, 2.781], [-3.106, 5.38, 2.781], [3.106, 0.0, 2.781], [1.553, 2.69, 2.781], [0.0, 5.38, 2.781], [6.212, 0.0, 2.781], [4.659, 2.69, 2.781], [3.106, 5.38, 2.781], [0.0, 0.002, 4.685], [-1.552, 2.689, 4.685], [-3.103, 5.382, 4.687], [3.111, -0.003, 4.687], [1.552, 2.689, 4.685], [-0.0, 5.386, 4.687], [6.207, -0.002, 4.687], [4.659, 2.687, 4.687], [3.103, 5.381, 4.687], [3.103, 7.179, 5.26], [6.215, 1.789, 5.26], [4.659, 4.484, 5.251], [-3.103, 7.179, 5.261], [-0.0, 1.794, 5.268], [-1.547, 4.483, 5.261], [-0.0, 7.174, 5.286], [3.102, 1.788, 5.26], [1.546, 4.483, 5.26], [4.66, 4.484, 7.163], [3.103, 7.183, 7.169], [1.545, 4.483, 7.17], [6.219, 1.787, 7.17], [-1.543, 4.484, 7.171], [3.1, 1.788, 7.17], [-3.101, 7.183, 7.171], [-0.0, 1.794, 7.185], [-0.0, 7.174, 7.225], [3.097, 5.387, 7.701], [4.659, 2.68, 7.702], [-3.096, 5.387, 7.703], [1.557, 2.694, 7.746], [4.659, 8.066, 7.746], [7.761, 2.694, 7.747], [6.223, 0.008, 7.778], [0.001, 5.368, 7.778], [3.094, 0.009, 7.78], [3.104, 5.382, 9.608], [4.659, 2.688, 9.608], [6.213, 5.381, 9.61], [1.562, 2.697, 9.666], [4.657, 8.057, 9.667], [7.752, 2.697, 9.669], [6.234, 0.014, 9.726], [0.0, 5.352, 9.727], [3.081, 0.016, 9.731], [4.658, 4.484, 10.081], [-0.002, 1.794, 10.229], [-0.001, 7.173, 10.28], [1.593, 4.485, 10.305], [6.189, 1.825, 10.307], [3.122, 7.139, 10.307], [-1.591, 4.486, 10.308], [-3.125, 7.14, 10.31], [3.126, 1.829, 10.31], [2.356, 5.829, 12.535], [6.979, 3.158, 12.529], [4.679, 7.144, 12.527], [2.379, 3.156, 12.528], [4.684, 1.803, 12.544], [-2.31, 5.828, 12.542], [0.023, 1.8, 12.71], [0.024, 7.179, 12.727], [2.371, 0.44, 13.229], [0.021, 4.509, 13.235], [6.993, 0.444, 13.24], [4.682, 4.486, 13.361], [3.514, 2.46, 14.792], [-3.465, 6.508, 14.78], [2.345, 4.488, 14.784], [3.509, 6.509, 14.78], [-2.299, 4.488, 14.791], [-1.148, 2.472, 14.803], [5.847, 2.463, 14.8], [0.024, 0.446, 14.796], [1.192, 2.472, 14.8], [4.682, 0.459, 14.835], [1.194, 6.5, 14.826], [-1.15, 6.501, 14.826], [0.021, 4.486, 16.237], [2.348, 0.451, 16.239], [4.679, 4.489, 16.258], [7.012, 0.452, 16.242], [2.352, 3.159, 16.799], [0.022, 7.163, 16.813], [7.012, 3.159, 16.808], [4.682, 7.162, 16.777], [-2.305, 5.818, 17.321], [0.022, 1.809, 17.309], [2.35, 5.819, 17.316], [4.682, 1.808, 17.321], [1.177, 3.816, 18.882], [-1.15, 7.852, 18.816], [5.841, 3.817, 18.871], [3.511, 7.854, 18.792], [-1.135, 3.817, 18.894], [-3.464, 7.851, 18.791], [3.517, 3.818, 18.857], [1.196, 7.854, 18.817], [0.023, 5.811, 18.866], [2.349, 1.798, 18.804], [4.681, 5.813, 18.82], [7.014, 1.798, 18.815], [-2.309, 5.801, 20.242], [0.028, 1.79, 20.267], [2.351, 5.814, 20.212], [4.679, 1.805, 20.26], [0.04, 4.46, 20.949], [2.346, 0.513, 20.781], [4.651, 4.468, 20.881], [7.024, 0.502, 20.794], [4.682, 7.148, 21.231], [7.025, 3.114, 21.387], [0.032, 7.162, 21.265], [2.347, 3.132, 21.386]]}, "structure_relaxed_in_r2scan": {"lattice_angstrom": [[9.318, 0.0, 0.0], [-4.659, 8.069, 0.0], [-1.453, -1.536, 37.414]], "species": ["Cu", "Cu", "Cu", "Cu", "Cu", "Cu", "Cu", "Cu", "Cu", "Cu", "Cu", "Cu", "Cu", "Cu", "Cu", "Cu", "Cu", "Cu", "Zr", "Zr", "Zr", "Zr", "Cu", "N", "N", "N", "N", "N", "N", "N", "N", "N", "Al", "Al", "Al", "Al", "Al", "Al", "Al", "Al", "Al", "N", "N", "N", "N", "N", "N", "N", "N", "N", "Al", "Al", "Al", "Al", "Al", "Al", "Al", "Al", "Al", "N", "N", "N", "N", "N", "N", "N", "N", "N", "Al", "Al", "Al", "Al", "Al", "Al", "Al", "Al", "Al", "N", "N", "N", "N", "N", "N", "N", "N", "N", "Al", "Al", "Al", "Al", "Al", "Al", "Al", "Al", "Al", "N", "N", "N", "N", "N", "N", "N", "N", "N", "Al", "Al", "Al", "Al", "Al", "Al", "Al", "Al", "Al", "N", "N", "N", "N", "N", "N", "N", "N", "N", "Al", "Al", "Al", "Al", "Al", "Al", "Al", "Al", "Al", "N", "N", "N", "N", "N", "N", "N", "N", "N", "Al", "Al", "Al", "Al", "Al", "Al", "Al", "Al", "Al", "N", "N", "N", "N", "N", "N", "N", "N", "N", "Al", "Al", "Al", "Al", "Al", "Al", "Al", "Al", "Al", "N", "N", "N", "N", "N", "N", "N", "N", "N", "Al", "Al", "Al", "Al", "Al", "Al", "Al", "Al", "Al", "Cu", "Cu", "Cu", "Cu", "Cu", "Cu", "Cu", "Cu", "Zr", "Zr", "Zr", "Zr", "Cu", "Cu", "Cu", "Cu", "Cu", "Cu", "Cu", "Cu", "Cu", "Cu", "Cu", "Cu", "Cu", "Cu", "Cu", "Cu", "Cu", "Cu", "Cu", "Cu", "Zr", "Zr", "Zr", "Zr", "Cu", "Cu", "Cu", "Cu", "Cu", "Cu", "Cu", "Cu", "Cu", "Cu", "Cu", "Cu", "Cu", "Cu", "Cu", "Cu", "Cu", "Cu", "Cu", "Cu", "Zr", "Zr", "Zr", "Zr"], "cartesian_positions_angstrom": [[8.496, 0.449, -14.8], [3.809, 0.502, -14.809], [6.152, 4.573, -14.464], [-1.994, 6.632, -14.389], [4.95, 2.556, -14.397], [7.307, 2.524, -14.375], [2.611, 2.526, -14.4], [0.293, 2.526, -14.319], [1.446, 4.582, -14.242], [0.303, 6.658, -14.276], [2.682, 6.623, -14.203], [4.996, 6.582, -14.145], [1.473, 0.523, -13.369], [6.096, 0.595, -13.349], [3.712, 4.389, -13.268], [-0.83, 4.557, -13.249], [-2.724, 6.011, -12.261], [1.522, 2.867, -12.194], [8.392, 1.024, -12.165], [3.807, 0.972, -12.18], [6.124, 3.345, -12.056], [1.388, 6.184, -11.903], [4.124, 6.299, -11.942], [7.72, 2.616, -10.4], [4.676, 2.63, -10.37], [6.23, 5.335, -10.34], [0.077, 5.426, -10.249], [9.251, 0.059, -10.246], [3.071, 5.446, -10.271], [1.534, 7.953, -10.199], [3.142, 0.075, -10.243], [1.554, 2.72, -10.185], [-3.113, 7.214, -9.792], [-1.484, 4.481, -9.774], [4.617, 4.484, -9.739], [6.196, 1.676, -9.667], [0.021, 1.838, -9.613], [1.572, 4.469, -9.606], [-0.047, 7.184, -9.571], [3.081, 1.846, -9.588], [3.107, 7.193, -9.567], [-1.542, 4.466, -7.838], [-3.11, 7.176, -7.836], [4.655, 4.472, -7.825], [6.21, 1.779, -7.776], [-0.006, 1.807, -7.737], [1.564, 4.492, -7.723], [3.108, 1.809, -7.72], [-0.022, 7.17, -7.701], [3.113, 7.172, -7.698], [-3.098, 5.38, -7.24], [7.753, 2.696, -7.176], [4.671, 2.696, -7.168], [-4.642, 8.069, -7.172], [-0.011, 5.368, -7.167], [-1.578, 8.069, -7.165], [3.122, 5.374, -7.154], [1.546, 8.061, -7.146], [1.55, 2.703, -7.141], [0.008, 0.002, -5.274], [-1.56, 2.692, -5.28], [-3.104, 5.378, -5.315], [3.094, 0.001, -5.27], [1.551, 2.691, -5.257], [-0.006, 5.373, -5.271], [6.209, 0.0, -5.258], [4.664, 2.693, -5.276], [3.114, 5.374, -5.264], [3.111, 7.173, -4.68], [6.211, 1.793, -4.673], [4.668, 4.484, -4.679], [-3.107, 7.167, -4.68], [-0.003, 1.794, -4.677], [-1.559, 4.483, -4.681], [-0.008, 7.171, -4.68], [3.106, 1.794, -4.677], [1.553, 4.484, -4.674], [3.106, 7.173, -2.781], [6.212, 1.793, -2.781], [4.659, 4.483, -2.781], [-3.106, 7.173, -2.781], [0.0, 1.793, -2.781], [-1.553, 4.483, -2.781], [0.0, 7.173, -2.781], [3.106, 1.793, -2.781], [1.553, 4.483, -2.781], [0.0, 0.0, -2.193], [-1.553, 2.69, -2.193], [-3.106, 5.38, -2.193], [3.106, 0.0, -2.193], [1.553, 2.69, -2.193], [0.0, 5.38, -2.193], [6.212, 0.0, -2.193], [4.659, 2.69, -2.193], [3.106, 5.38, -2.193], [0.0, 0.0, -0.294], [-1.553, 2.69, -0.294], [-3.106, 5.38, -0.294], [3.106, 0.0, -0.294], [1.553, 2.69, -0.294], [0.0, 5.38, -0.294], [6.212, 0.0, -0.294], [4.659, 2.69, -0.294], [3.106, 5.38, -0.294], [3.106, 7.173, 0.294], [6.212, 1.793, 0.294], [4.659, 4.483, 0.294], [-3.106, 7.173, 0.294], [0.0, 1.793, 0.294], [-1.553, 4.483, 0.294], [0.0, 7.173, 0.294], [3.106, 1.793, 0.294], [1.553, 4.483, 0.294], [3.106, 7.173, 2.193], [6.212, 1.793, 2.193], [4.659, 4.483, 2.193], [-3.106, 7.173, 2.193], [0.0, 1.793, 2.193], [-1.553, 4.483, 2.193], [0.0, 7.173, 2.193], [3.106, 1.793, 2.193], [1.553, 4.483, 2.193], [0.0, 0.0, 2.781], [-1.553, 2.69, 2.781], [-3.106, 5.38, 2.781], [3.106, 0.0, 2.781], [1.553, 2.69, 2.781], [0.0, 5.38, 2.781], [6.212, 0.0, 2.781], [4.659, 2.69, 2.781], [3.106, 5.38, 2.781], [0.0, 0.001, 4.676], [-1.552, 2.69, 4.677], [-3.104, 5.381, 4.675], [3.11, -0.002, 4.678], [1.552, 2.689, 4.676], [0.0, 5.385, 4.677], [6.208, -0.002, 4.678], [4.659, 2.688, 4.675], [3.103, 5.381, 4.676], [3.104, 7.176, 5.271], [6.213, 1.79, 5.271], [4.659, 4.483, 5.261], [-3.104, 7.176, 5.271], [-0.0, 1.793, 5.276], [-1.549, 4.485, 5.271], [-0.0, 7.173, 5.292], [3.104, 1.79, 5.271], [1.549, 4.484, 5.271], [4.659, 4.483, 7.15], [3.103, 7.178, 7.165], [1.547, 4.484, 7.166], [6.213, 1.789, 7.165], [-1.548, 4.485, 7.165], [3.104, 1.789, 7.165], [-3.103, 7.178, 7.165], [0.0, 1.794, 7.175], [0.001, 7.173, 7.205], [3.104, 5.381, 7.74], [4.658, 2.689, 7.742], [-3.105, 5.381, 7.742], [1.556, 2.692, 7.764], [4.659, 8.066, 7.764], [7.76, 2.693, 7.76], [6.22, 0.006, 7.791], [-0.0, 5.371, 7.792], [3.098, 0.005, 7.79], [3.109, 5.378, 9.624], [4.657, 2.695, 9.628], [6.205, 5.379, 9.628], [1.556, 2.693, 9.663], [4.658, 8.064, 9.663], [7.758, 2.695, 9.656], [6.229, 0.012, 9.709], [-0.001, 5.361, 9.711], [3.09, 0.01, 9.705], [4.656, 4.484, 10.244], [-0.004, 1.795, 10.268], [-0.0, 7.175, 10.322], [1.587, 4.485, 10.31], [6.196, 1.824, 10.306], [3.12, 7.144, 10.308], [-1.588, 4.483, 10.31], [-3.119, 7.148, 10.312], [3.12, 1.819, 10.313], [2.364, 5.819, 12.549], [6.988, 3.148, 12.545], [4.679, 7.154, 12.546], [2.369, 3.148, 12.547], [4.678, 1.799, 12.55], [-2.317, 5.824, 12.554], [0.019, 1.788, 12.717], [0.017, 7.179, 12.734], [2.383, 0.43, 13.264], [0.021, 4.523, 13.236], [6.975, 0.427, 13.237], [4.684, 4.479, 13.367], [3.514, 2.459, 14.814], [-3.468, 6.501, 14.809], [2.341, 4.487, 14.812], [3.505, 6.502, 14.806], [-2.303, 4.484, 14.82], [-1.152, 2.466, 14.819], [5.843, 2.456, 14.818], [0.015, 0.447, 14.824], [1.182, 2.472, 14.815], [4.679, 0.455, 14.864], [1.191, 6.496, 14.841], [-1.152, 6.494, 14.85], [0.019, 4.476, 16.276], [2.347, 0.446, 16.284], [4.678, 4.48, 16.308], [7.012, 0.45, 16.287], [2.35, 3.145, 16.822], [0.023, 7.152, 16.834], [7.01, 3.148, 16.834], [4.682, 7.151, 16.808], [-2.309, 5.806, 17.352], [0.024, 1.797, 17.322], [2.352, 5.806, 17.334], [4.682, 1.805, 17.341], [1.179, 3.808, 18.93], [-1.15, 7.85, 18.861], [5.845, 3.808, 18.934], [3.509, 7.849, 18.843], [-1.13, 3.806, 18.943], [-3.466, 7.851, 18.843], [3.521, 3.813, 18.907], [1.195, 7.849, 18.86], [0.022, 5.803, 18.904], [2.353, 1.793, 18.848], [4.685, 5.809, 18.876], [7.016, 1.79, 18.864], [-2.301, 5.793, 20.287], [0.033, 1.787, 20.318], [2.355, 5.801, 20.26], [4.686, 1.796, 20.329], [0.048, 4.463, 21.013], [2.345, 0.523, 20.845], [4.655, 4.482, 20.95], [7.03, 0.506, 20.863], [4.69, 7.147, 21.285], [7.036, 3.115, 21.42], [0.042, 7.155, 21.296], [2.36, 3.132, 21.409]]}}], "notes_on_the_results": {"notes": ["the search could add or remove atoms at the chemical potentials given, as if from a reservoir, and the interface energy includes what that gained; had the two crystals been their only source, with pure elements left over, the same cells would give 1.85 J/m², or less if those elements reacted in turn"]}, "run_times": ["structure search with the learned potential PET-MAD, 2 runs (188 to 245 atoms): 1,132 to 1,364 s each on 16 vCPUs (AMD EPYC).", "r²SCAN relaxation in our DFT code, 2 runs (188 to 245 atoms): 411 to 689 s each on 16 vCPUs (AMD EPYC).", "r²SCAN single point in our DFT code (188 atoms): 2,193 s on 16 vCPUs (Intel Xeon).", "r²SCAN single point in our DFT code (245 atoms): 591 s on 16 vCPUs (AMD EPYC)."]}